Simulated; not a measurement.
{"formula": "Cs2KCoF6", "space_group": "Immm", "property": "altermagnetism and spin splitting", "method": {"name": "r²SCAN+U (U = 2.3 eV on Co)", "program": "dft", "known_error": "Its classing of a given order agreed with a second analysis for all 137 antiferromagnets in our tests, so it is as sure as the calculated order and structure."}, "notes": ["These values belong to the calculated collinear order, which may well not be the real one, and another order would have others.", "The remaining notes are on the crystal's structure and ground state.", "In our tests on five chlorides and bromides, the gap in r²SCAN with a U was up to 1.5 eV too narrow. We have tested no fluoride, whose gap may be several eV too narrow.", "r²SCAN+U can choose the wrong magnetic order, or give one to a crystal that really has none.", "With a U, an order of the d orbitals can distort a crystal far more than it really does."], "caution": "The crystal's structure or ground state is in some doubt; see the notes after the results.", "values": {"is_altermagnet": false, "largest_spin_moment_within_a_sphere_μB": 3.16}, "structure": {"cell": {"a": 6.325, "b": 6.371, "c": 9.047}, "sites": [["Cs", "4i", 0, 0, 0.2508], ["K", "2b", 0, 0.5, 0.5], ["Co", "2d", 0.5, 0, 0.5], ["F", "4j", 0.5, 0, 0.2841], ["F", "8n", 0.211, 0.2843, 0]], "relaxed_in": "r²SCAN+U (U = 2.3 eV on Co)", "starting_structure": "a calculated one from the Materials Project"}, "ground_state": {"method": "r²SCAN+U", "program": "dft", "energy_above_hull_meV_per_atom": 0, "magnetic_order": "antiferromagnetic", "kind_of_order_is_decided_in_this_method": false}, "notes_on_the_results": {"notes": ["In the calculated order, spins are opposed in all of the Co–Co pairs at 6.32 Å and in 2/5 at 6.37 Å. The real crystal's pattern can be another.", "It isn't an altermagnet, since a translation takes one spin's atoms to the other's, which makes the two spins' bands the same at every k-point. None of the orders that were searched is one.", "The remaining notes are on the crystal's structure and ground state.", "The crystal's structure is within 0.1 Å of space group Fm-3m.", "The crystal's relaxation began in space group Fm-3m with 10 atoms in the primitive cell, and didn't keep that symmetry.", "The magnetic order is undecided, since the lowest states are too close to rank with confidence."]}}